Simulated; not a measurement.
{"formula": "Cu2AlBSe4", "space_group": "I-4", "property": "point defect", "of": {"defect": "B on Al's site"}, "method": {"name": "HSE06 supercell at one k-point, with the atoms held where r²SCAN left them after a search in PBEsol, and corrected for its size", "program": "VASP 6.6.1, with our DFT code for the band gap and the permittivities, and pydefect 0.10.1 for the correction"}, "notes": ["An electron that might trap itself beside it wasn't sought. Only the nearest neighbours are listed, so longer bonds may be left out.", "The remaining notes are on the crystal's structure and ground state.", "r²SCAN puts Cu's and Ag's filled d levels too high, so such a compound's gap is typically 0.6 to 1.1 eV too narrow, and can close."], "caution": "Some of these results are doubtful; see the notes after them.", "values": {"host_band_gap_eV": 2.64, "stable_charges": [0, -2], "transition_levels": [{"charges": "0/-2", "above_valence_band_eV": 2.57, "below_conduction_band_eV": 0.07}]}, "structure": {"cell": {"a": 5.424, "c": 10.442}, "sites": [["Cu", "2a", 0, 0, 0], ["Cu", "2c", 0, 0.5, 0.25], ["Al", "2b", 0, 0, 0.5], ["B", "2d", 0, 0.5, 0.75], ["Se", "8g", 0.222, 0.2754, 0.8645]], "relaxed_in": "r²SCAN", "starting_structure": "a calculated one from the Open Quantum Materials Database"}, "ground_state": {"method": "r²SCAN", "program": "our DFT code", "energy_above_hull_meV_per_atom": 35, "magnetic_order": "none"}, "notes_on_the_results": {"notes": ["Charges from +2 to −2 were calculated, in a supercell of 48 atoms whose images lie 10.0 Å apart. There, at one mean-value k-point, away from Γ, VASP relaxed 17 defect structures with PBEsol, and then, with r²SCAN, the best at each charge that the defect held. A relaxation stops, often at its first step in the second functional, once it is predicted to gain under 4 meV more in the first or 8 meV in the second, and that gain is counted. One that runs out of steps may have up to 50 meV left. The size correction (after Kumagai and Oba) uses a static permittivity of 9.5.", "VASP then ran HSE06 on three of the defect's structures and on the perfect cell, with the atoms held. Those are the states that were stable in r²SCAN or might become so, and the hybrid hasn't tested any other charge. The valence-band top is the perfect cell's highest level, moved by r²SCAN's step from its k-point to the true top, and the gap of 2.6 eV is HSE06's by our DFT code.", "As the Fermi level rises through the gap, the defect's charge goes from 0 to −2. (0/−2) lies 2.57 eV above the valence-band top and 0.07 eV below the conduction-band bottom. It takes more than one electron at once (negative U), and there the charge −1 lies 0.41 eV higher. No positive state was found to be stable in the gap.", "Counting from the valence-band top, the study from r²SCAN's energies, in the same gap, has (0/−2) at 2.38 eV.", "At a charge of 0, it has 4 Se at 2.14 Å, where Al had 4 Se at 2.40 Å. At a charge of −2, it has 2 Cu at 2.02 to 2.14 Å and 3 Se at 2.13 to 2.25 Å, where Al had 4 Se at 2.40 Å (of which 1 Se is now 3.61 Å away), and lies 1.3 Å off the site, and 2 Cu atoms have moved 0.7 to 0.8 Å towards the defect's site.", "At a charge of −2 at least one starting structure didn't settle, or rearranged the whole cell, and is left out. That near the conduction-band bottom, and at so high a charge, (0/−2) may not lie in the gap at all, given the error of the correction for the cell's size.", "HSE06 often makes so wide a gap too narrow, by a few tenths of an eV or, in the widest, by over 2 eV, so levels may lie further from one edge or both than is given, and one just inside the true gap may be missed."], "on_the_method": {"known_error": "This sort of defect wasn't checked systematically, but donors' levels deeper than 0.1 eV were 0.3 eV from measured ones on average, and anion vacancies' 0.5 eV."}}, "run_times": {"this_property": ["Our DFT code, r²SCAN single point (8 atoms, 75 k-points): 7 s on 4 vCPUs (AMD EPYC).", "Our DFT code, HSE06 single point with band energies (8 atoms, 75 k-points, bands at 3 k-points): 53 s on 16 vCPUs (AMD EPYC).", "Our DFT code, r²SCAN single point with band energies (8 atoms, 128 k-points, bands at 4 k-points): 8 s on 4 vCPUs (AMD EPYC).", "Our DFT code, r²SCAN DFPT Γ-point phonons, permittivity and Born charges with their ground state (8 atoms, 5×5×5 k-mesh, further k-points of its own for the field's response): 35 s on 16 vCPUs (AMD EPYC).", "pydefect, finite-size charge corrections, 17 runs: 1 to 3 s each on 4 vCPUs (AMD EPYC), summing to 33 s.", "Its runs, timed or not, include those on the perfect crystal, and the semilocal search for the defect's structures."]}}